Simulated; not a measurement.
{"formula": "CeAl2AmO6", "space_group": "Imm2", "property": "electric field gradients and quadrupole couplings", "method": {"name": "r²SCAN+U (U = 1 eV on Ce)", "program": "dft", "known_error": "In our tests on 74 crystals, none a known magnet or with a U, 83 quadrupole couplings lay typically 10% from the measured ones, but small ones can be far off, and in four salts with nearly degenerate d orbitals Fe's Mössbauer splittings were mostly 1.6 to 3 times too large."}, "notes": ["The gradients are for atoms at rest. Vzz is the tensor's principal value of largest size. A coupling is the size of eQVzz/h, for the isotope's tabulated quadrupole moment Q (Stone, IAEA, INDC(NDS)-0833, 2021). A site's number counts its element's sites in the structure's order.", "Spin–orbit coupling is left out, which can move the gradients at and beside Ce and Am. In our tests it moved some heavy elements' by next to nothing, and Bi's in Bi₂Se₃ by over half.", "The remaining notes are on the crystal's structure and ground state.", "One compound that might be among its lowest competing phases, Ce₅Am₁₁O₂₄ (structure by analogy, space group P1, with 40 atoms in its primitive cell), went uncalculated, so the energy above the hull may be too low.", "Nearly all the compounds of Am from which the hull is built are copies of like elements' compounds, so a missing competing phase is likelier than usual.", "A partly filled 5f shell has several states in r²SCAN, and a calculation can end in one that is up to 0.1 eV per atom above the lowest, with another gap and another ranking of the magnetic orders. In our tests against measurement, r²SCAN bound trivalent americium too weakly, by about 0.8 eV for each Am atom, and tetravalent by 0.4. So it can make americium divalent where it really isn't.", "The ground state's moments on americium are the spins alone, without the orbital moments that spin–orbit coupling brings. In trivalent americium, the usual kind, the orbital moment cancels the spin, so americium may really have no moment.", "r²SCAN+U can choose the wrong magnetic order, or give one to a crystal that really has none.", "With a U, an order of the f orbitals can distort a crystal far more than it really does."], "caution": "Some of these results are doubtful; see the notes after them.", "structure": {"cell": {"a": 5.319, "b": 7.47, "c": 5.364}, "sites": [["Ce", "2a", 0, 0, 0], ["Al", "4d", 0, 0.2502, 0.4984], ["Am", "2b", 0, 0.5, 0.9948], ["O", "2a", 0, 0, 0.5522], ["O", "2b", 0, 0.5, 0.4439], ["O", "8e", 0.2492, 0.2784, 0.7493]], "relaxed_in": "r²SCAN+U (U = 1 eV on Ce)", "starting_structure": "a guess, made by putting other elements into another crystal's structure, with its cell estimated from like compounds, by learned potentials and a fit to DFT's volumes"}, "values": {"sites": {"Ce": {"Vzz_1e21_V_per_m2": null}, "Al": {"Vzz_1e21_V_per_m2": -0.29, "asymmetry": 0.68, "Vzz_axis": "towards a neighbouring O", "isotope": "27Al", "quadrupole_coupling_size_MHz": 1.02, "highest_NQR_line_MHz": 0.284}, "Am": {"Vzz_1e21_V_per_m2": null}, "O1": {"Vzz_1e21_V_per_m2": 2.09, "asymmetry": 0.61, "isotope": "17O", "quadrupole_coupling_size_MHz": 1.29, "highest_NQR_line_MHz": 0.365}, "O2": {"Vzz_1e21_V_per_m2": 2.07, "asymmetry": 0.64, "isotope": "17O", "quadrupole_coupling_size_MHz": 1.28, "highest_NQR_line_MHz": 0.361}, "O3": {"Vzz_1e21_V_per_m2": 1.73, "asymmetry": 0.69, "isotope": "17O", "quadrupole_coupling_size_MHz": 1.07, "highest_NQR_line_MHz": 0.298}}}, "ground_state": {"method": "r²SCAN+U", "program": "dft", "energy_above_hull_meV_per_atom": 7, "magnetic_order": "ferromagnetic"}, "notes_on_the_results": {"notes": ["In 10²¹ V/m², Vzz comes out as −4.31 (asymmetry 0.53) at Ce and −15.8 (asymmetry 0.68) at Am. That isn't given as a value, since the f shell may be partly filled, and this calculation can't be relied on for which of its orbitals are filled.", "By Löwdin's projections, Al's p orbital along the axis of Vzz holds 0.45 electrons, and the two across it 0.45 each on average. These counts move charge from anions to cations, so they compare only between sites with like neighbours, and to about 0.03 electron. In our tests an imbalance of under 0.2 electron followed the gradient poorly.", "At O1, O2 and O3, a coarser mesh of k-points may change the gradient by up to a quarter, or by 0.04 × 10²¹ V/m² where it is small.", "The gradients are those of the magnetic state, whose order, uneven filling of the orbitals or slight distortion can give a site a gradient or an asymmetry that the structure's symmetry forbids. Where it makes a site's atoms differ, the largest is given. Vzz runs from +1.67 to +1.73 at O3. An NQR line leaves out the hyperfine field of that order, which would split it.", "The remaining notes are on the crystal's structure and ground state.", "The crystal's relaxation began in space group Cm with 10 atoms in the primitive cell, and ended within 0.03 Å of the higher symmetry of space group Imm2.", "An order of the f orbitals strains the crystal by up to 0.2% and shifts atoms by up to 0.02 Å, which is averaged out in the structure that is given.", "The electrons with a U may settle in several states, and this is the lowest that a search found in this cell.", "r²SCAN puts the filled 5f levels of americium too high and the empty ones too low, which can close a gap, and then makes its magnetic order unreliable. Such salts are usually insulators, so the real crystal may well have a gap.", "Spin–orbit coupling takes the ground state's density of states at the Fermi level from 0.27 to 0.18 per eV per atom."]}, "run_times": {"this_property": ["r²SCAN+U single point with electric field gradients, 2 runs (10 atoms, spin-polarised): 5.8 min (12×12×12 k-mesh) and 14 min (16×16×16 k-mesh) on 16 vCPUs (Intel Xeon).", "r²SCAN+U single point (10 atoms, 1,080 k-points, spin-polarised): 4.1 min on 16 vCPUs (Intel Xeon).", "Together these used 6.4 vCPU-hours."]}}